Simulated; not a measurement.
{"material": "amorphous SiO₂/largely crystalline HfO₂ with an oxide layer of 50% Mg and 50% U", "family": "dipole layers between amorphous silica and largely crystalline hafnia", "design": {"dopant": "U", "codopant": "Mg", "share": 50}, "added_cations_1e14_per_cm2": {"Mg": 3.63, "U": 3.63}, "method": "Learned potentials made this structure. NEP89 quenched the two films, and PET-MAD relaxed them, and then, with every mass set to 25 u, melted the middle of the stack at 5000 K, held it at 3200 K for 4.5 ps, cooled it to 1400 K in 9 ps and then to 100 K, and relaxed it. r²SCAN at 500 eV (PAW, Γ point, dipole correction) then relaxed it for up to 12 steps, towards 0.12 eV/Å. Atoms tagged 0 stayed where the potentials put them, and those tagged 2 moved as one body. The undoped stacks' and crystalline oxides' values were calculated beforehand in the DFT code, with the same PAW files. A threshold shift is the vacuum step of a blank, which is the same stack with a layer of HfO₂, less this stack's.", "check_against_measurements": "This method missed its check: for six elements, differences between mean shifts were 0.32 V off, where 0.25 was allowed and predicting no change gives 0.44. That supports a large change's direction, and not its size. The other quantities are unchecked. No measured shift was compared for U.", "limits": "There is no silicon channel, gate metal or fixed charge, and the layer was put at the interface by hand. The potentials have no explicit long-range electrostatics. PET-MAD's energies favour large dipoles more than r²SCAN's do, so it probably exaggerates differences between layers. The slab's free faces can set its gap. The melt's height is fixed by an assumed volume for each oxide, which the added thickness mostly repeats.", "note": "This is one small glass. Its step scatters from glass to glass by 0.6 to 1.2 V, depending on the layer, so only the mean of many is a prediction. A state's shares are as the DFT code divides it among the atoms, and another division would give other shares.", "zero_of_the_shifts": "The blank only adds HfO₂ to HfO₂, which should shift nothing, yet its vacuum step lies 0.26 ± 0.05 V from that of the stack with no layer, for an unknown cause. So the zero of these shifts is unsure by about that much, and those from the blank were mostly more negative than the measured ones.", "threshold_shift_of_all_cells_V": {"mean": -0.366, "standard_error": 0.068, "cells": 126, "mean_from_the_stack_with_no_layer": -0.092}, "r2SCAN": {"vacuum_step_hafnia_less_silica_eV": -0.534, "slab_gap_eV": 0.816, "highest_filled_state_shares": {"O": 0.93, "Si": 0.04, "Hf": 0.0, "Mg": 0.01, "U": 0.01}, "lowest_empty_state_shares": {"O": 0.11, "Si": 0.0, "Hf": 0.0, "Mg": 0.0, "U": 0.88}, "threshold_shift_V": -0.637, "largest_force_left_eV_per_angstrom": 0.099, "dopants": {"Mg": {"effective_coordination_number": 4.17, "oxygen_bond_angstrom": 1.99, "share_of_its_oxygens_on_Si": 0.44, "share_of_its_oxygens_on_Hf": 0.44}, "U": {"effective_coordination_number": 4.72, "oxygen_bond_angstrom": 2.035, "share_of_its_oxygens_on_Si": 0.0, "share_of_its_oxygens_on_Hf": 0.8}}, "Si_O_Si_bridges": 43, "oxygens_on_one_Si": 10, "O_O_bonds": 0}, "structure_from_the_learned_potentials": {"cell_angstrom": [10.5, 10.5, 29.0], "elements": "O O O O O Si Si O O O O O O O Si O O Si O O O Si Si Si Si O O Si O O O Si O Si O O O O O O O Si O O O Si O Si O O Si Si O O Si O Si O O Si Si O O O Si O Si O O Si O Si Hf Hf Hf Hf Hf O O O O Hf O O Hf O Hf Hf Hf O O O O Hf O Hf O O O O O O O O O O O O O O O Hf Hf O Hf O Hf O O O Hf O Hf O O O O Hf O Hf O Hf Hf Hf O O O O O O O O O Hf Mg O U Mg Mg O O U O O O O O O O O O U O O O O Mg U", "tags": "111011110011111000011110100010110000011011011000010000010010110001100001212121212122212122111222111222212211211212212212111122111111212212212211111111111111111111111111", "positions_angstrom": [[2.56, 9.025, 13.383], [2.451, 8.066, 10.545], [2.215, 4.523, 9.846], [6.349, 4.383, 5.625], [6.342, 9.549, 11.564], [5.522, 5.607, 12.999], [1.834, 4.226, 11.391], [7.185, 8.66, 14.525], [3.03, 7.819, 5.977], [0.044, 4.913, 8.355], [10.29, 0.341, 9.745], [8.002, 4.014, 11.668], [0.091, 7.365, 11.936], [5.477, 4.611, 11.717], [3.317, 10.392, 13.769], [4.617, 9.996, 6.146], [5.6, 1.878, 5.631], [1.66, 4.864, 8.412], [2.139, 3.711, 7.379], [5.377, 7.096, 12.19], [7.992, 7.502, 11.738], [6.484, 3.38, 11.411], [2.501, 9.118, 9.332], [7.954, 4.515, 5.889], [6.461, 8.007, 11.419], [3.749, 8.804, 8.326], [10.024, 2.492, 7.311], [2.183, 3.877, 5.758], [6.414, 3.028, 9.795], [4.959, 3.397, 7.704], [1.291, 0.698, 11.911], [9.346, 3.299, 11.24], [3.728, 3.622, 5.329], [8.817, 10.15, 6.025], [9.662, 0.844, 5.294], [1.021, 2.878, 5.163], [1.15, 9.013, 8.324], [6.221, 2.126, 12.276], [6.44, 7.643, 9.669], [2.187, 6.271, 7.816], [0.205, 4.099, 11.554], [2.97, 1.26, 11.057], [5.723, 0.973, 8.104], [9.439, 8.392, 9.7], [2.601, 0.119, 9.888], [6.803, 7.678, 8.176], [1.872, 5.429, 5.35], [10.202, 9.527, 8.808], [5.679, 7.827, 7.007], [3.833, 0.54, 12.274], [5.149, 3.364, 6.077], [10.038, 2.383, 5.683], [9.385, 9.998, 7.526], [8.171, 4.303, 7.505], [5.798, 0.552, 6.522], [4.034, 2.036, 9.984], [9.48, 3.697, 8.253], [8.848, 3.365, 5.143], [9.463, 1.799, 11.886], [4.233, 8.568, 6.812], [9.387, 8.185, 11.326], [9.248, 3.026, 9.651], [7.244, 10.468, 6.142], [8.555, 5.945, 5.373], [9.135, 7.288, 6.092], [2.443, 2.764, 11.789], [5.232, 2.336, 8.952], [8.223, 7.359, 7.451], [0.26, 7.228, 6.27], [1.817, 6.752, 6.305], [8.934, 8.699, 5.29], [10.314, 0.534, 11.339], [1.043, 1.418, 23.421], [3.302, 5.78, 15.599], [3.638, 3.168, 22.336], [5.128, 8.444, 19.742], [8.886, 6.668, 22.313], [4.153, 3.204, 19.928], [2.521, 4.916, 22.04], [9.199, 1.355, 18.275], [7.766, 4.919, 22.028], [1.994, 7.426, 12.379], [5.009, 3.172, 23.809], [7.451, 10.162, 23.846], [6.303, 1.416, 23.432], [9.012, 9.835, 20.056], [3.639, 6.67, 22.333], [8.123, 3.218, 18.46], [8.884, 10.168, 22.312], [2.195, 3.165, 23.857], [3.805, 4.542, 17.134], [1.292, 10.154, 16.681], [4.291, 6.701, 20.12], [6.303, 4.918, 23.429], [10.253, 3.167, 23.788], [1.047, 4.915, 23.423], [10.158, 1.102, 14.618], [0.704, 3.771, 14.387], [1.705, 6.998, 14.692], [5.048, 1.424, 21.85], [5.048, 8.418, 21.849], [7.452, 6.668, 23.844], [2.194, 6.668, 23.85], [3.82, 10.089, 20.162], [7.767, 8.417, 22.025], [10.295, 1.421, 21.831], [8.914, 3.012, 16.394], [10.021, 8.699, 14.405], [10.296, 8.422, 21.833], [6.339, 10.276, 19.943], [6.609, 10.234, 17.099], [6.305, 8.415, 23.428], [10.415, 1.098, 16.614], [7.451, 3.169, 23.846], [1.047, 8.419, 23.42], [6.97, 7.219, 16.631], [3.636, 10.171, 22.332], [5.007, 10.171, 23.804], [4.243, 5.311, 13.971], [2.192, 10.168, 23.853], [2.792, 3.202, 18.133], [1.263, 9.752, 19.483], [4.978, 1.328, 19.701], [1.499, 3.741, 19.446], [10.254, 6.669, 23.787], [5.007, 6.669, 23.809], [6.88, 4.91, 18.717], [7.979, 6.564, 18.224], [9.033, 3.439, 20.168], [5.602, 8.749, 15.941], [7.32, 0.838, 14.21], [0.069, 4.976, 19.831], [8.884, 3.169, 22.313], [2.664, 9.878, 18.168], [2.52, 1.42, 22.038], [10.296, 4.916, 21.835], [1.202, 6.6, 19.889], [2.522, 8.422, 22.039], [5.046, 4.922, 21.85], [3.516, 1.282, 18.181], [10.251, 10.174, 23.786], [7.767, 1.417, 22.034], [4.761, 10.002, 14.488], [0.124, 8.193, 19.781], [5.787, 0.42, 12.784], [4.462, 8.957, 17.862], [0.554, 7.918, 16.134], [1.258, 1.997, 13.548], [7.792, 6.799, 14.869], [1.387, 5.467, 16.628], [1.894, 7.889, 17.505], [10.383, 4.358, 16.025], [4.266, 7.389, 15.788], [9.056, 6.618, 20.16], [9.468, 9.74, 11.95], [2.54, 1.02, 14.546], [2.309, 5.479, 12.238], [9.56, 6.38, 15.663], [9.487, 4.95, 18.015], [9.081, 10.033, 16.455], [1.161, 2.686, 16.944], [8.658, 10.122, 14.281], [9.645, 7.975, 17.954], [6.849, 5.594, 13.852], [6.587, 2.013, 18.734], [6.973, 8.037, 19.101], [5.166, 4.962, 19.818], [7.888, 10.147, 18.507]]}, "structure_after_r2SCAN": {"cell_angstrom": [10.5, 10.5, 29.0], "elements": "O O O O O Si Si O O O O O O O Si O O Si O O O Si Si Si Si O O Si O O O Si O Si O O O O O O O Si O O O Si O Si O O Si Si O O Si O Si O O Si Si O O O Si O Si O O Si O Si Hf Hf Hf Hf Hf O O O O Hf O O Hf O Hf Hf Hf O O O O Hf O Hf O O O O O O O O O O O O O O O Hf Hf O Hf O Hf O O O Hf O Hf O O O O Hf O Hf O Hf Hf Hf O O O O O O O O O Hf Mg O U Mg Mg O O U O O O O O O O O O U O O O O Mg U", "tags": "111011110011111000011110100010110000011011011000010000010010110001100001212121212122212122111222111222212211211212212212111122111111212212212211111111111111111111111111", "positions_angstrom": [[2.568, 9.053, 13.462], [2.462, 8.153, 10.568], [2.246, 4.494, 9.823], [6.349, 4.383, 5.625], [6.462, 9.641, 11.564], [5.615, 5.674, 12.891], [1.899, 4.23, 11.375], [7.391, 8.714, 14.43], [3.03, 7.819, 5.977], [0.044, 4.913, 8.355], [10.31, 0.348, 9.729], [8.072, 4.001, 11.671], [0.145, 7.317, 11.921], [5.615, 4.757, 11.548], [3.414, 10.394, 13.763], [4.617, 9.996, 6.146], [5.6, 1.878, 5.631], [1.66, 4.864, 8.412], [2.139, 3.711, 7.379], [5.418, 7.2, 12.174], [8.04, 7.547, 11.745], [6.535, 3.434, 11.372], [2.506, 9.155, 9.313], [7.954, 4.515, 5.889], [6.523, 8.094, 11.403], [3.749, 8.804, 8.326], [10.024, 2.492, 7.311], [2.183, 3.877, 5.758], [6.487, 2.998, 9.774], [4.959, 3.397, 7.704], [1.374, 0.733, 11.853], [9.407, 3.282, 11.235], [3.728, 3.622, 5.329], [8.817, 10.15, 6.025], [9.662, 0.844, 5.294], [1.021, 2.878, 5.163], [1.15, 9.013, 8.324], [6.156, 2.269, 12.321], [6.477, 7.726, 9.678], [2.187, 6.271, 7.816], [0.273, 4.068, 11.555], [3.031, 1.261, 11.032], [5.723, 0.973, 8.104], [9.47, 8.384, 9.702], [2.636, 0.17, 9.824], [6.803, 7.678, 8.176], [1.872, 5.429, 5.35], [10.202, 9.527, 8.808], [5.679, 7.827, 7.007], [3.892, 0.507, 12.244], [5.149, 3.364, 6.077], [10.038, 2.383, 5.683], [9.385, 9.998, 7.526], [8.171, 4.303, 7.505], [5.798, 0.552, 6.522], [4.091, 2.056, 9.988], [9.48, 3.697, 8.253], [8.848, 3.365, 5.143], [9.513, 1.777, 11.877], [4.233, 8.568, 6.812], [9.455, 8.168, 11.319], [9.291, 3.015, 9.654], [7.244, 10.468, 6.142], [8.555, 5.945, 5.373], [9.135, 7.288, 6.092], [2.533, 2.781, 11.785], [5.272, 2.34, 8.942], [8.223, 7.359, 7.451], [0.26, 7.228, 6.27], [1.817, 6.752, 6.305], [8.934, 8.699, 5.29], [10.388, 0.539, 11.313], [1.366, 1.358, 23.309], [3.5, 5.735, 15.484], [3.96, 3.108, 22.224], [5.456, 8.372, 19.645], [9.209, 6.608, 22.2], [4.49, 3.156, 19.779], [2.844, 4.856, 21.928], [9.522, 1.32, 18.156], [8.089, 4.859, 21.916], [2.048, 7.443, 12.379], [5.331, 3.112, 23.697], [7.773, 10.102, 23.734], [6.625, 1.356, 23.32], [9.324, 9.8, 19.928], [3.961, 6.61, 22.221], [8.419, 3.182, 18.35], [9.207, 10.108, 22.2], [2.518, 3.105, 23.745], [4.043, 4.47, 16.966], [1.546, 10.162, 16.652], [4.612, 6.641, 19.995], [6.626, 4.858, 23.317], [10.576, 3.107, 23.676], [1.37, 4.855, 23.311], [10.319, 1.083, 14.505], [0.994, 3.813, 14.31], [1.866, 6.888, 14.577], [5.371, 1.364, 21.738], [5.371, 8.358, 21.737], [7.774, 6.608, 23.732], [2.516, 6.608, 23.737], [4.143, 10.026, 20.033], [8.09, 8.357, 21.913], [10.618, 1.361, 21.719], [9.2, 2.998, 16.276], [10.193, 8.59, 14.372], [10.618, 8.362, 21.721], [6.654, 10.211, 19.862], [6.877, 10.205, 17.026], [6.627, 8.355, 23.316], [10.707, 1.109, 16.504], [7.774, 3.109, 23.734], [1.37, 8.359, 23.308], [7.195, 7.25, 16.518], [3.959, 10.111, 22.22], [5.33, 10.111, 23.692], [4.344, 5.252, 13.82], [2.515, 10.108, 23.741], [3.102, 3.14, 18.03], [1.606, 9.612, 19.399], [5.288, 1.27, 19.605], [1.819, 3.667, 19.356], [10.577, 6.609, 23.675], [5.33, 6.609, 23.697], [7.197, 4.874, 18.565], [8.286, 6.535, 18.037], [9.329, 3.383, 20.048], [5.787, 8.718, 15.877], [7.444, 0.859, 14.176], [0.391, 4.908, 19.733], [9.207, 3.108, 22.201], [2.969, 9.826, 18.085], [2.842, 1.36, 21.926], [10.618, 4.856, 21.723], [1.512, 6.539, 19.712], [2.845, 8.361, 21.927], [5.368, 4.862, 21.738], [3.815, 1.218, 18.069], [10.574, 10.114, 23.674], [8.089, 1.357, 21.922], [4.87, 9.999, 14.457], [0.401, 8.109, 19.691], [5.874, 0.506, 12.78], [4.747, 8.873, 17.749], [0.772, 7.954, 15.991], [1.43, 2.041, 13.47], [7.985, 6.801, 14.738], [1.607, 5.484, 16.587], [2.234, 7.864, 17.197], [10.641, 4.372, 15.949], [4.537, 7.314, 15.586], [9.367, 6.558, 20.022], [9.614, 9.716, 11.953], [2.657, 1.053, 14.53], [2.38, 5.517, 12.162], [9.683, 6.33, 15.66], [9.794, 4.885, 17.923], [9.353, 10.021, 16.346], [1.42, 2.704, 16.838], [8.813, 10.157, 14.25], [9.955, 7.952, 17.825], [6.929, 5.66, 13.758], [6.932, 1.908, 18.648], [7.296, 7.977, 18.987], [5.505, 4.915, 19.714], [8.171, 10.133, 18.414]]}, "run_times": ["melt and quench of 2 cells with the learned potential PET-MAD, 64 runs (168 atoms): 2,465 to 4,937 s each on 4 vCPUs (AMD EPYC, Intel Xeon).", "r²SCAN relaxation, 128 runs (168 atoms): 427 to 2,432 s each on 16 vCPUs (AMD EPYC, Intel Xeon).", "HSE06 single point, 4 runs (168 atoms): 837 to 1,033 s each on 16 vCPUs (AMD EPYC)."]}